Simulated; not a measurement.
{"formula": "LiMnPO4", "space_group": "Pnma", "property": "the electronic and static permittivities, Born charges and optical vibrations at Γ", "method": {"name": "the dielectric response, starting from the crystal as relaxed in BLYP", "program": "our DFT code", "run_in": "BLYP", "as_run": ["Our DFT code calculated the response to a field and the vibrations at Γ by perturbation theory in BLYP, for the relaxed crystal, in its magnetic order."], "by_quantity": ["birefringence: BLYP, of the electrons alone, at long wavelengths; in size", "refractive index: BLYP, of the electrons alone, at long wavelengths"], "in_general": "Perturbation theory gives the electronic permittivity and, except in most magnets, the Born charges. Where it can't take the ground state's functional, another stands in. Harmonic vibrations give the ions' part. Against measurements, r²SCAN's electronic permittivity was typically 5% off (HSE06's 2%), at worst 31% high or 66% low, and the top frequency 3%. Across 120 crystals, r²SCAN's static permittivity was typically 4% off below 20, and 21% above. Our DFT code gives the electrons' response and force constants. A repeat uses VASP. Our own scripts take slopes where runs give only forces or Berry phases, impose symmetry and sum rules, find the modes, and apply Gonze and Lee's formulas."}, "notes": ["Our DFT code calculated the response to a field and the vibrations at Γ by perturbation theory in BLYP, for the relaxed crystal, in its magnetic order."], "caution": "Some of these results are doubtful; see the notes after them.", "values": {"electronic_permittivity": 3.22, "static_permittivity": null, "refractive_index": 1.794, "birefringence": 0.051, "lowest_optical_vibration_at_Γ_in_cm⁻¹": 11, "highest_vibration_at_Γ_without_the_longitudinal_shift_in_cm⁻¹": 1057, "highest_vibration_at_Γ_with_the_longitudinal_shift_in_cm⁻¹": 1094}, "structure": {"cell": {"a": 10.656, "b": 6.184, "c": 4.823}, "sites": [["Li", "4a", 0, 0, 0], ["Mn", "4c", 0.2171, 0.25, 0.4777], ["P", "4c", 0.4064, 0.25, 0.9135], ["O", "4c", 0.0419, 0.25, 0.7101], ["O", "4c", 0.4032, 0.25, 0.2327], ["O", "8d", 0.1628, 0.5489, 0.282]], "relaxed_in": "BLYP", "starting_structure": "a measured one from the Crystallography Open Database"}, "notes_on_the_results": {"notes": ["Electronic permittivity ε∞, with the ions held: 3.23 along a, 3.30 along b and 3.12 along c, with a mean of 3.22. Well below the gap and above the vibrations, the mean gives a refractive index of 1.794, and the birefringence is 0.051.", "Born charges in e, as means over directions: Li +1.14 (principal values +0.85, +1.19 and +1.38), Mn +2.50 (principal values +2.17, +2.66 and +2.67), P +3.37, O1 −1.75 (principal values −2.60, −1.39 and −1.25), O2 −1.67 (principal values −2.48, −1.37 and −1.17), O3 −1.79 (principal values −2.52, −1.71 and −1.15).", "The static permittivity is too unsure to count as a result. A polar vibration, at 28 cm⁻¹, is too near zero to tell whether the crystal would distort, since for such a vibration a real frequency under 47 cm⁻¹ can't be told from an imaginary one. As calculated, the static permittivity would be 14.9 along a, 71.8 along b and 10.7 along c, with a mean of 32.4. The polar vibrations' mean frequency, weighted by what each adds and taken over inverse squares, is only roughly 33 cm⁻¹.", "Optical vibrations at Γ, without the longitudinal shift, run from 11 to 1057 cm⁻¹, and number 81. The lowest one's kinetic energy is 79% Li and 18% O, and the highest one's 55% O and 43% P. With the field that a long polar wave brings, the highest frequency in any direction is 1094 cm⁻¹."], "on_the_method": {"caveats": ["The static permittivity is too unsure to count as a result. A polar vibration, at 28 cm⁻¹, is too near zero to tell whether the crystal would distort, since for such a vibration a real frequency under 47 cm⁻¹ can't be told from an imaginary one."]}}, "run_times": {"this_calculation": ["Our DFT code, BLYP DFPT Γ-point phonons, permittivity and Born charges with their ground state (28 atoms, 48 k-points, 192-point k-mesh for the field's response in a reduced basis, spin-polarised): 11 min on 16 vCPUs (AMD EPYC)."]}}